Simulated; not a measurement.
{"formula": "PtGeSe", "space_group": "P2_13", "property": "band gap under pressure", "method": {"name": "r²SCAN, from cells of slightly less and more volume with the shape and atoms relaxed, at 0 K", "program": "dft", "known_error": "In our tests of r²SCAN on nine mostly stiff crystals without moments, the gap's dE/d ln V was on average 1.0 eV from the measured one and its dE/dP 7 meV per GPa, though a soft crystal's error per GPa can be many times that."}, "notes": ["The slopes leave out spin–orbit coupling, which can change them."], "caution": "The crystal's structure or ground state is in some doubt; see the notes after the results.", "values": {"gap_slope_with_pressure_meV_per_GPa": 26.9, "gap_slope_with_log_volume_eV": -3.65, "least_direct_gap_slope_with_log_volume_eV": -1.98, "hydrostatic_bulk_modulus_GPa": 135}, "structure": {"cell": {"a": 6.061}, "sites": [["Pt", "4a", 0.0082, 0.0082, 0.0082], ["Ge", "4a", 0.6169, 0.6169, 0.6169], ["Se", "4a", 0.3818, 0.3818, 0.3818]], "relaxed_in": "r²SCAN", "starting_structure": "a guess, made by putting other elements into another crystal's structure, and relaxing or resizing it with learned potentials"}, "ground_state": {"method": "r²SCAN", "program": "dft", "energy_above_hull_meV_per_atom": 22, "band_gap_eV": 0.81, "band_gap_with_spin_orbit_eV": 0.81, "magnetic_order": "none"}, "notes_on_the_results": {"notes": ["With 2% less and more volume (steps of 0.02 in ln V), and the shape and atoms relaxed, the pressure changes by +2.85 and −2.57 GPa, which is a bulk modulus of 135 GPa.", "The r²SCAN gap changes by +75 meV when squeezed and by −71 meV when stretched, so dE/d ln V is −3.65 eV and dE/dP is 26.9 meV per GPa.", "The least direct gap changes by +40 meV when squeezed and by −39 meV when stretched, so its dE/d ln V is −1.98 eV and its dE/dP is 14.6 meV per GPa.", "The remaining notes are on the crystal's structure and ground state.", "The crystal lies 22 meV per atom above another structure of this formula, a measured one (COD 2106920) in space group Pca2_1.", "At its size, the gap in r²SCAN is typically 20 to 40% too narrow, by our tests, and can be under half the real one."]}, "run_times": {"this_property": ["r²SCAN relaxation in a fixed cell, 3 runs (12 atoms, 250 k-points): from 7 s (1 step) to 11 s (4 steps) on 16 vCPUs (AMD EPYC), summing to 28 s.", "r²SCAN single point with band energies, 3 runs (12 atoms, 5×5×5 k-mesh, bands at 34 k-points): 15 to 23 s each on 4 vCPUs, summing to 55 s.", "Together these used 11 vCPU-minutes."]}}